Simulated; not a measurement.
{"material": "amorphous SiO₂/largely crystalline HfO₂ with an oxide layer of 75% Ac and 25% Y", "family": "dipole layers between amorphous silica and largely crystalline hafnia", "design": {"dopant": "Y", "codopant": "Ac", "share": 75}, "added_cations_1e14_per_cm2": {"Ac": 5.44, "Y": 1.81}, "method": "Learned potentials made this structure. NEP89 quenched the two films, and PET-MAD relaxed them, and then, with every mass set to 25 u, melted the middle of the stack at 5000 K, held it at 3200 K for 4.5 ps, cooled it to 1400 K in 9 ps and then to 100 K, and relaxed it. r²SCAN at 500 eV (PAW, Γ point, dipole correction) then relaxed it for up to 12 steps, towards 0.12 eV/Å. Atoms tagged 0 stayed where the potentials put them, and those tagged 2 moved as one body. The undoped stacks' and crystalline oxides' values were calculated beforehand in the DFT code, with the same PAW files. A threshold shift is the vacuum step of a blank, which is the same stack with a layer of HfO₂, less this stack's.", "check_against_measurements": "This method missed its check: for six elements, differences between mean shifts were 0.32 V off, where 0.25 was allowed and predicting no change gives 0.44. That supports a large change's direction, and not its size. The other quantities are unchecked. No measured shift was compared for Ac. Measured with Y alone, in other stacks: −0.14 V for 0.1 nm of its oxide, and −0.22 V for 0.7 nm (Zheng et al., IEEE Transactions on Electron Devices, 2022).", "limits": "There is no silicon channel, gate metal or fixed charge, and the layer was put at the interface by hand. The potentials have no explicit long-range electrostatics. PET-MAD's energies favour large dipoles more than r²SCAN's do, so it probably exaggerates differences between layers. The slab's free faces can set its gap. The melt's height is fixed by an assumed volume for each oxide, which the added thickness mostly repeats.", "note": "This is one small glass. Its step scatters from glass to glass by 0.6 to 1.2 V, depending on the layer, so only the mean of many is a prediction. A state's shares are as the DFT code divides it among the atoms, and another division would give other shares.", "zero_of_the_shifts": "The blank only adds HfO₂ to HfO₂, which should shift nothing, yet its vacuum step lies 0.26 ± 0.05 V from that of the stack with no layer, for an unknown cause. So the zero of these shifts is unsure by about that much, and those from the blank were mostly more negative than the measured ones.", "threshold_shift_of_all_cells_V": {"mean": -0.555, "standard_error": 0.07, "cells": 128, "mean_from_the_stack_with_no_layer": -0.291}, "r2SCAN": {"vacuum_step_hafnia_less_silica_eV": -0.959, "slab_gap_eV": 3.904, "highest_filled_state_shares": {"O": 0.93, "Si": 0.0, "Hf": 0.02, "Ac": 0.03, "Y": 0.02}, "lowest_empty_state_shares": {"O": 0.4, "Si": 0.0, "Hf": 0.58, "Ac": 0.0, "Y": 0.02}, "threshold_shift_V": -1.426, "largest_force_left_eV_per_angstrom": 0.242, "dopants": {"Ac": {"effective_coordination_number": 7.09, "oxygen_bond_angstrom": 2.628, "share_of_its_oxygens_on_Si": 0.52, "share_of_its_oxygens_on_Hf": 0.7}, "Y": {"effective_coordination_number": 5.56, "oxygen_bond_angstrom": 2.318, "share_of_its_oxygens_on_Si": 0.38, "share_of_its_oxygens_on_Hf": 0.54}}, "Si_O_Si_bridges": 39, "oxygens_on_one_Si": 18, "O_O_bonds": 0}, "structure_from_the_learned_potentials": {"cell_angstrom": [10.5, 10.5, 30.0], "elements": "O Si Si Si O O O Si O O O Si Si O Si O Si Si Si O Si O O Si O O O Si Si O O O O O Si O O Si O O Si O O O O Si O O Si O O O O Si O Si O O O Si Si O O Si O O O O O O O O Hf O O Hf O O O O Hf O O Hf Hf O Hf O O O Hf O Hf O O O O O Hf O Hf O O O Hf O O Hf O O Hf Hf O O Hf O O O O Hf Hf O O O O Hf O Hf O O Hf O O O Hf O O O Hf O Hf O O Hf O O Ac O O Y O O O O Ac Y O Ac O Ac O Ac O Ac", "tags": "11100011111001000110111001011001110001011000001100101011000001110010000121212211121221122211111221212111221211112122221122111122221211222222112111111111111111111111", "positions_angstrom": [[6.455, 7.835, 15.802], [10.482, 7.514, 16.446], [6.621, 7.04, 9.348], [1.159, 3.825, 6.15], [6.919, 7.622, 6.165], [6.469, 1.469, 6.387], [9.934, 4.424, 10.146], [8.338, 4.513, 10.556], [9.422, 9.55, 12.408], [7.857, 0.916, 11.392], [3.365, 1.308, 10.925], [8.874, 3.632, 6.475], [10.361, 4.846, 8.65], [5.169, 2.482, 12.452], [3.841, 4.795, 5.954], [1.033, 4.197, 7.736], [7.846, 0.888, 7.064], [7.314, 1.546, 9.983], [3.404, 10.271, 10.335], [4.77, 3.497, 5.554], [8.853, 5.551, 13.426], [10.267, 0.814, 10.562], [3.332, 7.405, 12.298], [8.081, 8.376, 7.049], [1.217, 0.791, 8.386], [8.295, 4.575, 12.183], [1.856, 8.238, 7.567], [4.668, 2.351, 10.945], [0.636, 10.387, 9.589], [8.982, 2.022, 6.768], [10.392, 9.069, 9.019], [4.294, 4.907, 14.113], [5.65, 7.554, 10.555], [5.734, 7.993, 13.144], [2.26, 1.358, 7.284], [3.602, 4.779, 7.553], [3.718, 9.927, 8.777], [9.373, 0.569, 11.909], [2.317, 4.683, 5.361], [7.712, 3.118, 10.028], [3.238, 3.784, 14.7], [7.567, 8.204, 8.609], [1.594, 2.268, 6.135], [10.159, 4.002, 5.524], [4.715, 6.122, 5.632], [6.066, 3.047, 6.438], [4.351, 9.617, 11.486], [5.705, 1.477, 10.043], [0.318, 7.854, 8.043], [0.245, 6.421, 8.816], [1.85, 9.768, 10.545], [8.157, 9.908, 6.508], [1.52, 0.156, 13.829], [4.162, 3.597, 8.495], [9.773, 1.522, 13.182], [4.738, 8.019, 11.844], [7.372, 3.883, 5.913], [3.384, 2.216, 8.096], [7.768, 0.681, 8.65], [3.17, 9.232, 7.401], [5.41, 7.195, 6.642], [4.212, 3.695, 10.115], [7.544, 5.81, 9.93], [0.181, 0.909, 14.483], [5.585, 6.609, 8.157], [2.811, 0.039, 6.507], [2.647, 2.779, 13.639], [9.612, 7.793, 6.922], [8.996, 4.578, 7.798], [4.389, 8.449, 6.71], [5.712, 3.369, 8.009], [1.2, 7.832, 15.406], [4.219, 0.002, 24.21], [9.263, 8.775, 19.939], [5.691, 0.003, 22.825], [4.384, 10.472, 20.593], [2.926, 8.76, 24.582], [8.212, 7.001, 22.631], [10.289, 3.218, 18.064], [4.485, 2.172, 20.705], [7.609, 6.276, 16.632], [8.215, 3.502, 22.632], [1.601, 8.285, 20.878], [4.219, 3.503, 24.213], [6.803, 5.255, 23.117], [3.001, 10.148, 16.631], [5.261, 6.647, 14.658], [5.686, 7.004, 22.823], [0.12, 1.752, 24.633], [0.12, 8.754, 24.636], [8.186, 2.724, 17.903], [7.237, 1.8, 16.354], [6.2, 3.481, 20.352], [1.216, 2.221, 20.748], [4.373, 8.47, 20.638], [2.966, 0.004, 22.624], [5.367, 8.751, 24.638], [3.815, 7.115, 15.946], [9.471, 3.502, 24.213], [2.605, 7.1, 18.624], [1.553, 5.257, 23.111], [3.059, 0.178, 19.261], [2.136, 4.46, 15.728], [5.908, 5.283, 16.165], [1.556, 1.755, 23.11], [0.435, 7.006, 22.82], [7.292, 6.722, 18.503], [6.806, 1.753, 23.118], [8.993, 7.696, 15.921], [1.675, 5.137, 20.92], [7.815, 6.994, 20.398], [0.312, 7.649, 19.579], [5.691, 3.504, 22.826], [9.675, 6.113, 20.164], [1.555, 8.755, 23.109], [0.44, 0.004, 22.82], [0.118, 5.254, 24.636], [5.364, 5.254, 24.639], [6.77, 5.36, 21.034], [2.882, 3.369, 20.447], [9.469, 7.003, 24.213], [8.217, 10.497, 22.632], [6.981, 8.724, 21.039], [6.015, 0.014, 19.337], [4.231, 5.013, 20.078], [7.822, 10.48, 20.297], [2.964, 3.505, 22.629], [9.474, 0.001, 24.212], [8.178, 5.255, 24.586], [8.18, 1.755, 24.588], [2.586, 8.301, 16.893], [2.924, 5.259, 24.582], [7.036, 1.715, 21.066], [8.14, 3.638, 19.691], [6.805, 8.753, 23.116], [2.96, 7.012, 22.627], [0.439, 3.505, 22.82], [2.928, 1.756, 24.582], [4.216, 7.005, 24.211], [5.368, 1.753, 24.639], [3.283, 6.904, 20.566], [2.713, 3.028, 18.482], [8.178, 8.752, 24.589], [0.101, 4.12, 16.138], [5.484, 0.454, 14.657], [9.746, 10.29, 15.174], [1.071, 1.094, 18.225], [9.83, 4.665, 14.382], [6.0, 3.153, 18.389], [3.684, 0.933, 13.49], [9.613, 6.87, 12.964], [8.865, 0.974, 18.868], [0.518, 8.541, 17.675], [4.276, 2.915, 15.712], [0.983, 8.286, 12.938], [10.083, 3.917, 20.538], [8.447, 4.338, 16.607], [5.046, 0.964, 17.156], [0.432, 2.092, 15.616], [7.62, 9.445, 14.431], [0.122, 6.036, 17.095], [6.57, 3.247, 14.52], [7.429, 5.775, 14.243], [3.976, 4.894, 17.545]]}, "structure_after_r2SCAN": {"cell_angstrom": [10.5, 10.5, 30.0], "elements": "O Si Si Si O O O Si O O O Si Si O Si O Si Si Si O Si O O Si O O O Si Si O O O O O Si O O Si O O Si O O O O Si O O Si O O O O Si O Si O O O Si Si O O Si O O O O O O O O Hf O O Hf O O O O Hf O O Hf Hf O Hf O O O Hf O Hf O O O O O Hf O Hf O O O Hf O O Hf O O Hf Hf O O Hf O O O O Hf Hf O O O O Hf O Hf O O Hf O O O Hf O O O Hf O Hf O O Hf O O Ac O O Y O O O O Ac Y O Ac O Ac O Ac O Ac", "tags": "11100011111001000110111001011001110001011000001100101011000001110010000121212211121221122211111221212111221211112122221122111122221211222222112111111111111111111111", "positions_angstrom": [[6.739, 7.587, 15.657], [10.681, 7.34, 16.098], [6.65, 7.02, 9.334], [1.159, 3.825, 6.15], [6.919, 7.622, 6.165], [6.469, 1.469, 6.387], [9.934, 4.363, 10.112], [8.324, 4.425, 10.467], [9.32, 9.432, 12.366], [7.782, 0.883, 11.35], [3.295, 1.295, 10.857], [8.874, 3.632, 6.475], [10.361, 4.846, 8.65], [5.15, 2.425, 12.374], [3.841, 4.795, 5.954], [1.033, 4.197, 7.736], [7.846, 0.888, 7.064], [7.245, 1.518, 9.949], [3.386, 10.255, 10.33], [4.77, 3.497, 5.554], [8.982, 5.418, 13.138], [10.221, 0.762, 10.562], [3.283, 7.364, 11.918], [8.081, 8.376, 7.049], [1.217, 0.791, 8.386], [8.3, 4.298, 12.087], [1.856, 8.238, 7.567], [4.593, 2.319, 10.899], [0.635, 10.385, 9.588], [8.982, 2.022, 6.768], [10.392, 9.069, 9.019], [4.232, 4.969, 13.914], [5.727, 7.585, 10.523], [5.622, 7.936, 13.086], [2.26, 1.358, 7.284], [3.602, 4.779, 7.553], [3.718, 9.927, 8.777], [9.274, 0.438, 11.851], [2.317, 4.683, 5.361], [7.68, 3.069, 9.89], [3.232, 3.749, 14.328], [7.567, 8.204, 8.609], [1.594, 2.268, 6.135], [10.159, 4.002, 5.524], [4.715, 6.122, 5.632], [6.066, 3.047, 6.438], [4.365, 9.627, 11.455], [5.638, 1.46, 9.977], [0.318, 7.854, 8.043], [0.245, 6.421, 8.816], [1.841, 9.727, 10.506], [8.157, 9.908, 6.508], [1.453, 0.076, 13.429], [4.162, 3.597, 8.495], [9.594, 1.352, 13.186], [4.718, 8.007, 11.738], [7.372, 3.883, 5.913], [3.384, 2.216, 8.096], [7.768, 0.681, 8.65], [3.17, 9.232, 7.401], [5.41, 7.195, 6.642], [4.182, 3.697, 10.105], [7.544, 5.759, 9.903], [0.242, 0.762, 14.268], [5.585, 6.609, 8.157], [2.811, 0.039, 6.507], [2.56, 2.81, 13.261], [9.612, 7.793, 6.922], [8.996, 4.578, 7.798], [4.389, 8.449, 6.71], [5.712, 3.369, 8.009], [1.48, 7.469, 15.154], [4.322, -0.689, 23.692], [9.333, 8.112, 19.405], [5.794, -0.688, 22.307], [4.515, 9.666, 19.936], [3.03, 8.068, 24.064], [8.315, 6.31, 22.113], [10.393, 2.852, 17.737], [4.536, 1.378, 20.068], [7.933, 5.971, 16.2], [8.318, 2.811, 22.114], [1.656, 7.607, 20.421], [4.322, 2.811, 23.695], [6.906, 4.564, 22.598], [2.975, 9.998, 15.818], [5.456, 6.505, 14.518], [5.79, 6.312, 22.305], [0.223, 1.061, 24.115], [0.223, 8.062, 24.117], [8.289, 2.27, 17.448], [7.443, 1.258, 15.936], [6.306, 2.843, 19.89], [1.357, 1.527, 20.199], [4.475, 7.725, 20.141], [3.069, -0.688, 22.106], [5.47, 8.06, 24.12], [4.153, 7.018, 15.961], [9.574, 2.811, 23.695], [2.54, 6.488, 18.208], [1.656, 4.566, 22.593], [3.31, -0.928, 18.378], [2.202, 4.342, 15.502], [6.153, 4.966, 15.795], [1.66, 1.063, 22.592], [0.538, 6.314, 22.302], [7.422, 6.159, 18.06], [6.91, 1.061, 22.6], [9.252, 7.526, 15.429], [1.784, 4.445, 20.426], [7.96, 6.364, 19.92], [0.426, 6.997, 19.017], [5.794, 2.812, 22.308], [9.805, 5.473, 19.693], [1.658, 8.064, 22.59], [0.543, -0.687, 22.301], [0.221, 4.563, 24.117], [5.468, 4.563, 24.121], [6.867, 4.711, 20.534], [2.997, 2.669, 19.875], [9.572, 6.312, 23.694], [8.32, 9.805, 22.114], [7.069, 8.089, 20.531], [6.134, -0.663, 18.775], [4.324, 4.341, 19.631], [7.942, 9.825, 19.741], [3.067, 2.814, 22.11], [9.577, -0.691, 23.694], [8.281, 4.564, 24.068], [8.283, 1.064, 24.069], [2.83, 8.232, 16.7], [3.027, 4.568, 24.064], [7.098, 1.019, 20.549], [8.229, 2.972, 19.318], [6.908, 8.062, 22.598], [3.063, 6.321, 22.108], [0.542, 2.814, 22.302], [3.031, 1.064, 24.063], [4.319, 6.313, 23.693], [5.471, 1.061, 24.12], [3.3, 6.199, 20.074], [2.934, 2.38, 17.911], [8.281, 8.061, 24.071], [0.217, 3.913, 15.87], [5.513, 0.35, 14.414], [10.07, 10.2, 15.271], [0.978, 0.589, 17.549], [10.003, 4.679, 14.179], [6.16, 2.682, 17.907], [3.59, 0.892, 13.514], [9.728, 6.576, 12.373], [8.982, 0.436, 18.377], [0.707, 8.339, 17.339], [4.27, 2.728, 15.208], [1.03, 8.072, 12.688], [10.211, 3.283, 20.036], [8.567, 3.876, 16.182], [4.965, 0.716, 16.802], [0.613, 2.007, 15.272], [7.704, 9.482, 14.495], [-0.034, 5.903, 16.919], [6.714, 2.951, 14.187], [7.596, 5.721, 13.964], [4.196, 4.57, 17.12]]}, "run_times": ["melt and quench of 2 cells with the learned potential PET-MAD, 64 runs (164 atoms): 2,298 to 8,428 s each on 4 vCPUs (AMD EPYC, Intel Xeon).", "r²SCAN relaxation, 128 runs (164 atoms): 363 to 3,059 s each on 16 vCPUs (AMD EPYC, Intel Xeon).", "HSE06 single point, 4 runs (164 atoms): 1,008 to 1,417 s each on 16 vCPUs (AMD EPYC, Intel Xeon)."]}